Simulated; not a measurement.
{"formula": "CoFeCrO4", "space_group": "P4_122", "property": "band gap", "method": {"name": "HSE06, without phonons or spin–orbit coupling", "program": "dft", "known_error": "In our tests on 44 magnetic insulators of 3d metals, HSE06 missed the measured gap, mostly an edge of absorption, by 0.7 eV on average, and was usually too wide."}, "notes": ["The least direct gap is taken within one spin.", "Excitations within a partly filled d shell can absorb light far below this gap.", "The remaining notes are on the crystal's structure and ground state.", "A non-collinear magnetic order, of which none was calculated, may be lower.", "r²SCAN+U can choose the wrong magnetic order, or give one to a crystal that really has none."], "caution": "The crystal's structure or ground state is in some doubt; see the notes after the results.", "values": {"band_gap_eV": 2.66, "gap_type": "between opposite spins", "valence_top_at": "Z", "conduction_bottom_at": "Γ", "least_direct_gap_eV": 3.2, "least_direct_gap_at": "M", "sizes_of_the_largest_moments_within_atomic_spheres_μB": {"Fe": 4.04, "Co": 2.49, "Cr": 2.48, "O": 0.16}}, "structure": {"cell": {"a": 5.943, "c": 8.392}, "sites": [["Co", "4c", 0.2512, 0.2512, 0.375], ["Fe", "4a", 0, 0.2516, 0], ["Cr", "4b", 0.5, 0.2514, 0], ["O", "8d", 0.0224, 0.2533, 0.7585], ["O", "8d", 0.2533, 0.4787, 0.9874]], "relaxed_in": "r²SCAN+U (U = 2.3 eV on Co, 2.5 eV on Fe and 1 eV on Cr)", "starting_structure": "a calculated one from the Open Quantum Materials Database"}, "ground_state": {"method": "r²SCAN+U", "program": "dft", "energy_above_hull_meV_per_atom": 8, "band_gap_eV": 1.72, "magnetic_order": "ferrimagnetic"}, "notes_on_the_results": {"notes": ["The valence top is in the majority spin, and the conduction bottom in the other.", "The remaining notes are on the crystal's structure and ground state.", "In rougher runs, whose k-points may differ, another magnetic order lies only 0.6 meV per Co or Fe or Cr atom above the one that is given, and has a gap in r²SCAN+U that is about 0.3 eV narrower.", "In its magnetic order, a distortion shifts atoms by up to 0.01 Å, which is averaged out in the structure that is given."]}, "run_times": {"this_property": ["HSE06 single point with band energies (28 atoms, 30 k-points, bands at 6 k-points, spin-polarised): 2.6 min on 16 vCPUs (AMD EPYC)."]}}